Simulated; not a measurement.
{"formula": "C4H26B14N4O26", "space_group": "P-1", "property": "relaxed structure and formation energy", "method": {"name": "r²SCAN+rVV10", "program": "dft", "known_error": "On molecular and organic crystals with hydrogen in our tests, none with a Hubbard U, it put 14 formation energies 0.1 eV per atom below their measured enthalpies, and made volumes 5% too small, on average. Its competing phases and elements may have used any of our builds. Put on one zero, their energies agreed within 0.13 meV per atom in nine of ten, but about one magnetic run in fifty ended in another state."}, "notes": ["The hull is built from a list of measured and predicted phases of these elements, in the same method. Most of those were relaxed by a learned potential and then loosely by DFT, which in a few left the potential's cell as it was.", "The formation energy leaves out zero-point energy, which matters with so much hydrogen, and in our tests those of compounds rich in N–H bonds lay 0.06 to 0.19 eV per atom below their measured enthalpies.", "The cohesive energy is relative to free atoms, and not to free molecules.", "The groups are judged by their atoms' distances, and leave out bonds to metals.", "A label such as C1 counts that element's sites, in the structure's order.", "The formation energy is relative to graphite, H₂ molecules, α-rhombohedral B, O₂ molecules and N₂ molecules.", "Our list of phases has no other structure of this formula, so none was compared.", "In a crystal of molecules, the gap in r²SCAN+rVV10 was typically 35 to 45% narrower than by G₀W₀ in our tests."], "structure": {"cell": {"a": 8.438, "b": 8.669, "c": 9.994, "alpha": 94.42, "beta": 97.31, "gamma": 116.62}, "sites": [["C", "2i", 0.0832, 0.2085, 0.1304], ["C", "2i", 0.1731, 0.262, 0.2794], ["H", "2i", 0.0386, 0.9167, 0.8843], ["H", "2i", 0.0334, 0.7033, 0.0198], ["H", "2i", 0.0665, 0.6553, 0.863], ["H", "2i", 0.0839, 0.2807, 0.3416], ["H", "2i", 0.0902, 0.0045, 0.3144], ["H", "2i", 0.1358, 0.4606, 0.0906], ["H", "2i", 0.1438, 0.5201, 0.5684], ["H", "2i", 0.1755, 0.1996, 0.0665], ["H", "2i", 0.2617, 0.149, 0.4314], ["H", "2i", 0.3008, 0.3817, 0.2943], ["H", "2i", 0.2959, 0.096, 0.2765], ["H", "2i", 0.2813, 0.7537, 0.6892], ["H", "2i", 0.4649, 0.2153, 0.618], ["B", "2i", 0.0313, 0.3215, 0.7462], ["B", "2i", 0.2023, 0.6464, 0.4133], ["B", "2i", 0.2777, 0.2644, 0.6855], ["B", "2i", 0.2932, 0.7976, 0.2122], ["B", "2i", 0.3526, 0.5098, 0.8525], ["B", "2i", 0.4097, 0.9759, 0.8118], ["B", "2i", 0.4665, 0.7493, 0.0446], ["O", "2i", 0.0257, 0.5998, 0.365], ["O", "2i", 0.0994, 0.2079, 0.6837], ["O", "2i", 0.1143, 0.7799, 0.187], ["O", "2i", 0.1766, 0.4651, 0.8452], ["O", "2i", 0.2526, 0.6004, 0.5339], ["O", "2i", 0.2614, 0.8191, 0.7633], ["O", "2i", 0.3141, 0.6924, 0.0978], ["O", "2i", 0.3311, 0.7357, 0.3408], ["O", "2i", 0.3312, 0.1721, 0.6015], ["O", "2i", 0.3879, 0.0887, 0.9053], ["O", "2i", 0.4077, 0.4146, 0.77], ["O", "2i", 0.4288, 0.982, 0.2259], ["O", "2i", 0.4871, 0.6532, 0.9383], ["N", "2i", 0.0275, 0.3379, 0.0839], ["N", "2i", 0.2084, 0.1209, 0.3271]], "relaxed_in": "r²SCAN+rVV10", "before_relaxation": {"source": "a measured one from the Crystallography Open Database", "space_group": "P-1", "cell": {"a": 8.485, "b": 8.839, "c": 10.041, "alpha": 95.08, "beta": 96.94, "gamma": 116.86}, "sites": [["C", "2i", 0.0851, 0.2073, 0.1288], ["C", "2i", 0.1692, 0.2552, 0.277], ["H", "2i", 0.0184, 0.9058, 0.8868], ["H", "2i", 0.0208, 0.6977, 0.0033], ["H", "2i", 0.0518, 0.6633, 0.8673], ["H", "2i", 0.0884, 0.2718, 0.3301], ["H", "2i", 0.1053, 0.0211, 0.3103], ["H", "2i", 0.1235, 0.4369, 0.0976], ["H", "2i", 0.162, 0.5404, 0.5599], ["H", "2i", 0.1709, 0.2023, 0.0752], ["H", "2i", 0.2567, 0.149, 0.4103], ["H", "2i", 0.28, 0.3624, 0.2913], ["H", "2i", 0.2827, 0.1052, 0.2746], ["H", "2i", 0.2828, 0.7797, 0.7011], ["H", "2i", 0.4399, 0.2168, 0.6234], ["B", "2i", 0.0303, 0.3229, 0.7443], ["B", "2i", 0.2007, 0.6473, 0.4119], ["B", "2i", 0.2775, 0.2722, 0.6835], ["B", "2i", 0.2914, 0.7948, 0.2146], ["B", "2i", 0.3485, 0.5104, 0.852], ["B", "2i", 0.4151, 0.983, 0.8129], ["B", "2i", 0.4605, 0.7456, 0.0453], ["O", "2i", 0.0259, 0.6007, 0.3648], ["O", "2i", 0.1014, 0.2141, 0.6817], ["O", "2i", 0.1144, 0.7793, 0.1907], ["O", "2i", 0.1741, 0.4654, 0.8442], ["O", "2i", 0.2516, 0.6036, 0.531], ["O", "2i", 0.2678, 0.8279, 0.7683], ["O", "2i", 0.3111, 0.69, 0.0996], ["O", "2i", 0.3289, 0.7342, 0.3412], ["O", "2i", 0.3326, 0.185, 0.5985], ["O", "2i", 0.3945, 0.0947, 0.906], ["O", "2i", 0.4056, 0.4194, 0.7699], ["O", "2i", 0.4274, 0.9756, 0.2278], ["O", "2i", 0.4811, 0.651, 0.9392], ["N", "2i", 0.0283, 0.3334, 0.0846], ["N", "2i", 0.2072, 0.1192, 0.3225]]}}, "values": {"formation_energy_eV_per_atom": -1.553, "energy_above_hull_meV_per_atom": 33, "cohesive_energy_eV_per_atom": 5.24, "band_gap_eV": 6.31, "gap_is_direct": false, "least_direct_gap_eV": 6.34, "density_g_per_cm3": 1.81, "volume_Å3_per_atom": 8.66, "magnetic_order": "none", "covalent_groups_of_non_metals_per_formula_unit": {"C2H10N2": 2, "H6B14O26": 1}, "dimensions_of_bonding": 0, "is_polar": false, "nearest_neighbours_Å": {"H–O": 0.98, "H–N": 1.03, "C–H": 1.09, "B–O": 1.35}, "neighbours": {"C1 and C2": "2 H at 1.09 Å (110° apart), 1 N at 1.48 Å and 1 C at 1.52 Å (N–C–C 109 to 111°)", "H1, H4, H8 and H10": "1 C at 1.09 Å", "H2 and H9": "1 N at 1.04 to 1.05 Å, facing 1 O at 1.68 to 1.69 Å (N–H···O 173 to 174°)", "H3": "1 N at 1.03 Å, facing 1 O at 2.06 Å (N–H···O 137°)", "H5, H6 and H11": "1 N at 1.03 to 1.04 Å, facing 1 O at 1.82 to 1.88 Å (N–H···O 158 to 174°)", "H7 and H13": "1 O at 1.00 Å, facing 1 O at 1.57 to 1.61 Å (O–H···O 172 to 176°)", "H12": "1 O at 0.98 Å, facing 1 O at 1.88 Å (O–H···O 165°)", "B1 and B4": "4 O at 1.43 to 1.49 Å", "B2, B3, B5, B6 and B7": "3 O at 1.35 to 1.39 Å", "O1, O2, O3, O4, O7, O8, O10, O11, O12 and O13": "2 B at 1.35 to 1.49 Å (119 to 127° apart)", "O5, O6 and O9": "1 H at 0.98 to 1.00 Å and 1 B at 1.37 Å", "N1 and N2": "3 H at 1.03 to 1.05 Å and 1 C at 1.48 Å"}, "lowest_mixture_of_other_formulas": [{"formula": "NH4B3O5", "space_group": "C2/c", "share_of_atoms": 0.703, "formation_energy_eV_per_atom": -1.793, "structure_is_from": "the Materials Project"}, {"formula": "H3BO3", "space_group": "P3_2", "share_of_atoms": 0.189, "formation_energy_eV_per_atom": -1.633, "structure_is_from": "the Materials Project"}, {"formula": "CH4", "space_group": "I-43m", "share_of_atoms": 0.068, "formation_energy_eV_per_atom": -0.258, "structure_is_from": "the Materials Project"}, {"formula": "C", "share_of_atoms": 0.041}], "energy_above_that_mixture_meV_per_atom": 33}, "measured": ["Measured at an unlisted temperature: a = 8.485 Å, b = 8.839 Å, c = 10.041 Å, α = 95.08°, β = 96.94° and γ = 116.86° (Wang et al., Acta Crystallographica E, 2010; COD 2225577). The relaxed volume is 2.6% smaller. In the measured cell, the relaxed fractional coordinates put every atom but H within 0.12 Å of its measured place, and every H within 0.25 Å. A measured place of H is often rough, above all where it was found with X-rays, which hardly see H and put it too near the atom that it is bonded to.", "Measured: volume 8.89 Å³/atom (293 K, diffraction)."], "notes_on_the_results": {"notes": ["DFT reaches this structure both by itself and after a learned potential has taken the relaxation's first steps. No distortion of lower symmetry was looked for, except any that an order of spins or orbitals brings, so the crystal may be unstable against one.", "Through its 3 to 4 O, each B shares corners with 2 to 4 B (B–O–B 119 to 127°). That count leaves out C and N.", "The strongest bonds, judged by their lengths, form separate H₆B₁₄O₂₆ and C₂H₁₀N₂ groups, and the shortest contact between those is H–O at 1.57 Å. That joins two of one kind of part, and not parts of different kinds. Between atoms other than H it is O–O at 2.56 Å.", "The relaxed crystal is itself among the listed phases, and the Materials Project or the COD lists a sample in its space group.", "No moments survive from a start with parallel spins.", "The band gap is indirect, from the zone-boundary point k = (−0.5, 0.5, 0.5) to Γ. The least direct gap lies at Γ. Here k is in the reciprocal axes of the conventional cell."]}, "run_times": {"relaxation_and_ground_state": ["The learned potential PET-MAD, first guess at the structure, which DFT may not use (74 atoms): 37 s on 4 vCPUs (Intel Xeon).", "r²SCAN+rVV10 single point, 2 runs (74 atoms, 18 k-points, spin-polarised): 31 to 34 s each on 16 vCPUs (Intel Xeon).", "r²SCAN+rVV10 relaxation, 4 runs (74 atoms): from 16 s (12 k-points, 8 steps) to 49 s (18 k-points, 11 steps) on 16 vCPUs (Intel Xeon), summing to 2.4 min.", "r²SCAN+rVV10 single point with band energies, 2 runs (74 atoms, 18 k-points): 21 s (bands at 22 k-points) and 66 s (bands at 96 k-points) on 16 vCPUs (Intel Xeon).", "Together these used 82 vCPU-minutes."]}}